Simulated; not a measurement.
{"formula": "LiMnIrH6", "space_group": "F-43m", "property": "magnetic ordering temperature, exchange couplings and magnons", "method": {"name": "r²SCAN linear response, with a classical Monte Carlo", "program": "The DFT code and UppASD 6.0.2"}, "notes": ["These values belong to the calculated collinear order, which may well not be the real one, and another order would have others.", "The spins are turned slightly, with all the electrons free to relax, and the energy is mapped on E = −Σ J e·e over pairs of unit vectors, so a positive J favours parallel spins.", "The model leaves out anisotropy, which can hold a collinear order against a small gain.", "The Curie–Weiss temperature is much rougher than an ordering temperature, and can have the wrong sign where couplings compete.", "A coupling's neighbours are the number of such pairs that an atom of its first site has, on average.", "With the same couplings, quantum spins S would have mean-field and Curie–Weiss temperatures (S + 1)/S times as large as these classical ones.", "The values leave out spin–orbit coupling.", "The remaining notes are on the crystal's structure and ground state.", "With spin–orbit coupling a gap in r²SCAN is usually too narrow, so it needn't be nearer the real one than the gap without.", "r²SCAN can choose the wrong magnetic order, or give one to a crystal that really has none."], "caution": "Some of these results are doubtful; see the notes after them.", "values": {"neel_temperature_K": null, "mean_field_temperature_K": null, "curie_weiss_temperature_K": -186, "model_keeps_the_order": false, "magnon_bandwidth_meV": null, "mean_spins_with_what_they_induce_μB": {"Mn": 4.97}, "chief_couplings": [{"pair": "Mn–Mn", "distance_Å": 4.66, "neighbours": 12, "spins": "67% opposed", "J_meV": -4.06}, {"pair": "Mn–Mn", "distance_Å": 6.59, "neighbours": 2, "spins": "parallel", "J_meV": 0.1}, {"pair": "Mn–Mn", "distance_Å": 6.59, "neighbours": 4, "spins": "parallel", "J_meV": 0.04}, {"pair": "Mn–Mn", "distance_Å": 8.07, "neighbours": 24, "spins": "67% opposed", "J_meV": 0.03}]}, "structure": {"cell": {"a": 6.591}, "sites": [["Li", "4a", 0, 0, 0], ["Mn", "4b", 0.5, 0.5, 0.5], ["Ir", "4c", 0.25, 0.25, 0.25], ["H", "24g", 0.501, 0.25, 0.25]], "relaxed_in": "r²SCAN", "starting_structure": "a calculated one, made by putting other elements into a structure from the Materials Project or the Crystallography Open Database and relaxing it with the learned potential PET-OMat"}, "ground_state": {"method": "r²SCAN", "program": "dft", "energy_above_hull_meV_per_atom": 0, "magnetic_order": "antiferromagnetic"}, "notes_on_the_results": {"notes": ["In this calculation it is an insulator.", "All of one atom's couplings add up to: Mn +16.4 meV. In such a sum each counts as positive where it favours this order. The model fades them out between 7 and 14 Å, and each sum is of the faded ones, though the chief couplings are given whole. In the model, parallel spins lie 32 meV per spin above this order, with the structure held.", "Cooled in UppASD, the model ends in another collinear order, 0.22 meV per spin below this order. That gain is 2.7% of the cooled state's energy. In that state the Mn–Mn pairs at 4.66 Å that are opposed in this order have a mean cosine of −0.50, and the Mn–Mn pairs at 4.66 Å that are parallel in this order have a mean cosine of 0.00.", "In a classical Monte Carlo (UppASD) the cooled state orders at 23 K, against 64 K in mean field. Since that state isn't the collinear order that was calculated, neither of its temperatures is given as a value. Couplings from small turns may not hold so far from the calculated order, so they suggest only that turning some spins would lower it.", "The response is on a k-mesh of 245 points, with a smearing of 0.05 eV.", "For Cr, Mn, Fe and Ni, r²SCAN's couplings are usually too strong (judging by Alaei et al., arXiv:2504.15764). Classical spins order too low, which partly hides that in the temperature.", "The remaining notes are on the crystal's structure and ground state.", "Without a U, the gap in r²SCAN of a compound with moments on an open d shell can be several times too narrow."]}, "run_times": {"this_property": ["r²SCAN single point (18 atoms, 96 k-points, spin-polarised, light settings): 12 s on 4 vCPUs (Intel Xeon).", "r²SCAN single point with exchange couplings (18 atoms, 245 k-points, spin-polarised): 8.3 min on 4 vCPUs (Intel Xeon).", "UppASD, classical Heisenberg Monte Carlo temperature scan with the model's ground state (2 spins and 176 couplings per cell, supercells of some thousands of spins): 2.1 min on 2 vCPUs (AMD EPYC).", "Together these used 38 vCPU-minutes."]}}